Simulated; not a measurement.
{"conductor": "Rh (fcc)", "boundary": "Σ3 (55-1)/(117)[1-10] asymmetric tilt boundary", "disorientation_deg": 60.0, "series": ["The resistance of grain boundaries in Rh (fcc): the misorientation of the (111) twin, on other planes through [1-10]", "The resistance of the Σ3 (55-1)/(117)[1-10] asymmetric tilt boundary in cubic conductors"], "method": "Landauer transmission at zero bias between two semi-infinite perfect crystals, from plane-wave PAW DFT in our DFT code, in r²SCAN, PBEsol and LAK (the meta-GGA of Lebeda, Aschebrock and Kümmel), all on one structure. The junction's potential comes from a slab of 92 atoms, with about 15 Å or more of each crystal, k-points that span 38 Å or more, a Gaussian smearing of 0.1 eV and no search for lower electronic states. The program then solved that slab again with Fermi–Dirac occupations at 300 K, on k-points that it chose for an error of 1% in the resistance (345 inequivalent ones in r²SCAN, where the table of runs counts the first run's). Each crystal's potential comes from a bulk run of its own. The plane waves fade out smoothly around 450 eV in r²SCAN, 360 eV in PBEsol and 570 eV in LAK. The conductance per area, G, is averaged over the electrons' energies at 300 K, with the atoms at rest, and is summed over 380 inequivalent k-points in r²SCAN, which the program refined. With G₁ and G₂ the perfect crystals' ballistic conductances, the specific resistance is 1/G − (1/G₁ + 1/G₂)/2, a formula that takes the arriving electrons' directions to be randomised. 1 fΩ m² is 10⁻¹⁵ Ω m².", "structure_found_by": "The clean boundary is flat, ordered and at 0 K. 1,535 trials on interatomic potentials, ranked by the learned potential PET-MAD, proposed its forms. r²SCAN relaxed the best in a periodic bicrystal, whose boundaries are about 12 Å apart, and this is the lowest that ended soundly, or the simplest that ties with it. It was then set between two perfect crystals at r²SCAN's lattice, which were held at the offset of that bicrystal's grains, and r²SCAN relaxed the 19 Å between them again, in a slab with about 7 Å or more of each.", "tests": "On 15 ordered grain boundaries in 11 conductors, 25 Å of each crystal in the slab changed the resistance by at most 0.5%. Relaxing a region about 10 Å thicker around each of those boundaries changed its resistance by at most 2%. As a second code, SIESTA with TBtrans repeated 200 of our smaller ordered boundaries in PBEsol, on the same structures and by the same formula. Of those, 95 had a guest, and 183 were drawn at random. It gave no result on 2 more. Our DFT code's whole resistance differed from SIESTA's by a median 1.3%, and by at most 20%.", "lab_check": "This method missed its lab check. As a share of what measured polycrystals show for each boundary crossed, which is itself uncertain by up to twofold, the median resistance of clean coincidence boundaries was about 90% in Al, 20% in Cu and 20% in Ni. Against less certain measurements it was about 50% in Au and 80% in Mo. Aluminium's coherent twin resisted 9 times as much as in its one measurement, in each of two programs. Earlier studies by this method missed too, as real boundaries in bulk metals resisted more than the calculated ones.", "results": {"r²SCAN": {"specific_resistance_fOhm_m2": 0.305, "conductance_per_fOhm_m2": 1.365, "perfect_crystal's_ballistic_conductance_per_fOhm_m2": {"lower grain": 2.31, "upper grain": 2.37}, "percent_of_channels_reflected": {"lower grain": 40.9, "upper grain": 42.5}, "percent_that_must_reflect_for_want_of_a_channel_at_the_same_wavevector_of_this_cell": {"lower grain": 5.0, "upper grain": 7.0}, "program's_estimate_of_the_k_sum's_error_in_the_conductance_percent": 0.8}, "PBEsol": {"specific_resistance_fOhm_m2": 0.313, "conductance_per_fOhm_m2": 1.346, "perfect_crystal's_ballistic_conductance_per_fOhm_m2": {"lower grain": 2.29, "upper grain": 2.36}, "percent_of_channels_reflected": {"lower grain": 41.2, "upper grain": 43.0}, "percent_that_must_reflect_for_want_of_a_channel_at_the_same_wavevector_of_this_cell": {"lower grain": 5.0, "upper grain": 8.0}, "program's_estimate_of_the_k_sum's_error_in_the_conductance_percent": 0.8}, "LAK": {"specific_resistance_fOhm_m2": 0.293, "conductance_per_fOhm_m2": 1.396, "perfect_crystal's_ballistic_conductance_per_fOhm_m2": {"lower grain": 2.33, "upper grain": 2.4}, "percent_of_channels_reflected": {"lower grain": 40.2, "upper grain": 41.8}, "percent_that_must_reflect_for_want_of_a_channel_at_the_same_wavevector_of_this_cell": {"lower grain": 4.0, "upper grain": 7.0}, "program's_estimate_of_the_k_sum's_error_in_the_conductance_percent": 0.8}}, "range_across_methods_as_percent_of_their_mean": 6.4, "resistivity_that_one_such_boundary_across_a_line_every_10_nm_would_add_uOhm_cm": {"r²SCAN": 3.05, "PBEsol": 3.13, "LAK": 2.93}, "copper_calculated_likewise": {"boundary": "Σ3 (55-1)/(117)[1-10] asymmetric tilt boundary", "specific_resistance_fOhm_m2": {"r²SCAN": 0.105, "PBEsol": 0.105, "LAK": 0.108}, "this_boundary's_over_that": {"r²SCAN": 2.9, "PBEsol": 3.0, "LAK": 2.7}}, "the_boundary": {"about": "In r²SCAN, for the clean boundary in the periodic bicrystal. A bond joins atoms within 3.24 Å. An atom is disturbed if its neighbours lie, as a root mean square, over a tenth of the shortest bond from their places in either grain.", "lattice_constants_A": [3.801, 3.801, 3.801], "energy_J_m2": 1.04, "excess_volume_A3_per_A2": 0.2, "repeat's_area_A2": 25.8, "the_boundary's_plane_is": "no mirror or glide plane", "disturbed_atoms_per_nm2": 31.0, "net_bonds_missing_per_nm2": 15.5, "shortest_distances_A": {"bicrystal": {"Rh–Rh": 2.58}, "bulk": {"Rh–Rh": 2.69}}}, "its_electrons": {"method": "r²SCAN", "percent_reflected_at_0.15_eV_below_the_Fermi_level_at_it_and_0.15_eV_above": [42, 42, 41], "least_and_most_Bader_charge_e": {"between_the_crystals": {"Rh": [-0.03, 0.02]}, "in_the_lower_crystal": {"Rh": 0.0}}}, "structure": {"repeat_in_the_plane_A": [[2.6874, 0.0, 0.0], [1.3437, 9.5961, 0.0]], "lower_crystal": {"fills_the_heights_below_A": 1.996, "vectors_A": [[-2.6874, 0.0, 0.0], [-1.3437, -9.5961, 0.0], [0.0, 3.7632, 0.5322]], "atoms_A": [["Rh", 4.031, 9.596, 5.456]]}, "atoms_between_A": [["Rh", 1.344, 6.209, 2.254], ["Rh", 2.687, 0.379, 2.796], ["Rh", 2.687, 4.132, 3.322], ["Rh", 2.687, 7.895, 3.856], ["Rh", 1.344, 2.071, 4.403], ["Rh", 1.344, 5.827, 4.905], ["Rh", 0.0, -0.015, 5.452], ["Rh", 2.687, 3.772, 5.989], ["Rh", 2.687, 7.514, 6.513], ["Rh", 1.344, 1.671, 7.054], ["Rh", 1.344, 5.48, 7.588], ["Rh", 1.344, 9.19, 8.123], ["Rh", 2.687, 3.367, 8.613], ["Rh", 2.687, 7.197, 9.222], ["Rh", 1.344, 1.235, 9.704], ["Rh", 1.344, 5.077, 10.187], ["Rh", 1.344, 8.913, 11.03], ["Rh", 2.687, 2.929, 11.173], ["Rh", 2.687, 6.733, 11.811], ["Rh", 1.344, 4.558, 12.738], ["Rh", 1.344, 1.682, 13.022], ["Rh", 2.687, 8.716, 13.516], ["Rh", 2.687, 6.144, 14.319], ["Rh", 2.687, 3.4, 14.701], ["Rh", 2.687, 0.799, 15.178], ["Rh", 1.344, 7.839, 15.757], ["Rh", 1.344, 5.105, 16.317], ["Rh", 1.344, 2.478, 16.828], ["Rh", 2.687, 9.486, 17.372], ["Rh", 2.687, 6.841, 17.878], ["Rh", 2.687, 4.188, 18.428], ["Rh", 2.687, 1.568, 18.973], ["Rh", 1.344, 8.523, 19.486], ["Rh", 1.344, 5.888, 20.017], ["Rh", 1.344, 3.252, 20.558], ["Rh", 1.344, 0.614, 21.087]], "upper_crystal": {"fills_the_heights_above_A": 21.352, "vectors_A": [[2.6874, 0.0, 0.0], [-1.3437, 9.5961, 0.0], [0.0, -2.6342, 0.5322]], "atoms_A": [["Rh", 2.687, 6.824, 17.893]]}}, "run_times": ["r²SCAN relaxation between two leads, in our DFT code (62 atoms): 18 s on one H200.", "r²SCAN transmission in our DFT code (92 atoms): 306 s on one H200.", "PBEsol transmission in our DFT code (92 atoms): 215 s on one H200.", "LAK transmission in our DFT code (92 atoms): 363 s on one H200."]}